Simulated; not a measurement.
{"formula": "LuMn4P2", "space_group": "P4_2/mnm", "property": "a calculation that gave no result", "of": {"calculation": "a search for hops corrected by DFT", "settings": {"ion": "P", "by": "interstitial", "directions": 3}}, "method": {"name": "a search for hops corrected by DFT, for the crystal as relaxed in r²SCAN", "program": "UPET 0.3.1, and the DFT code"}, "notes": ["The remaining notes are on the crystal's structure and ground state.", "r²SCAN can give a metal moments that are too large, or that the real one lacks, and can choose the wrong order."], "structure": {"cell": {"a": 7.238, "c": 3.742}, "sites": [["Lu", "2a", 0, 0, 0], ["Mn", "8i", 0.1579, 0.5881, 0], ["P", "4f", 0.2912, 0.2912, 0]], "relaxed_in": "r²SCAN", "starting_structure": "a calculated one, made by putting other elements into a structure from the Materials Project or the Crystallography Open Database and relaxing it with the learned potential PET-OMat"}, "ground_state": {"method": "r²SCAN", "program": "dft", "energy_above_hull_meV_per_atom": 39, "magnetic_order": "antiferromagnetic"}, "notes_on_the_results": {"notes": ["No barrier is given for interstitial P in all three directions, since DFT didn't settle the saddle in 10 steps from the learned potential's structure. The search ran in the learned potential PET-OMat, in a supercell of 56 atoms that repeats every 10.2 Å, with the crystal's lattice held. The interstitial is neutral, since the crystal is a metal. As the potential relaxes it in this supercell, without DFT, the interstitial can rest in several forms. Form A is a pair of P atoms 2.15 Å apart that share one P site. Form B, which is 0.02 eV higher, is a pair of P atoms 2.23 Å apart that share one P site. Form C, which is 0.03 eV higher, is at (0.01, 0.43, 0.00), with 5 Mn at 2.03 to 2.35 Å, 1 more Mn at 2.59 Å, 1 Lu at 3.02 Å, 1 P at 2.45 Å and 1 more P at 2.90 Å. Form D, which is 0.42 eV higher, is at (0.00, 0.00, 0.50), with 4 Mn at 2.43 Å, 2 Lu at 2.44 Å and 2 P at 2.41 Å. In r²SCAN, form B is the lowest, and form A is 0.48 eV higher and form C is 0.58 eV higher. Energies are counted from the interstitial's lowest form, and the potential's values, in the same supercell, are in brackets. Those values, all of the potential's other figures below and the lengths of the hops come from structures that the potential relaxed and DFT didn't. The potential's figures are counted from its own lowest form, which it puts 0.03 eV below the one that is lowest in r²SCAN. The interstitial's hops calculated in r²SCAN are one from form A to form C, in which 2 atoms move together, by 1.06 and 0.86 Å, with its saddle at 0.74 eV (0.23); one from form B to form A, of 1.49 Å, at 0.77 eV (0.50); one from form A to form C, in which 2 atoms move together, by 1.85 and 0.86 Å, at 0.88 eV (0.23); one from form A to form C, in which 2 atoms move, but not in step, by 1.61 and 0.86 Å, at 1.04 eV (0.93); one from form C to form C, of 1.73 Å, at 1.04 eV (0.92); one from form B to form C, in which 2 atoms move together, by 2.36 and 0.76 Å, at 1.27 eV (0.95). DFT's steps broke off before they had settled the saddle at 0.88 eV, so that energy is only the last step's, and is no result. The potential's own energies, on structures that it relaxed and DFT didn't, give 0.92 eV in this supercell. Taken as they stand, DFT's give a path in all three directions at 1.04 eV. That figure comes from a run that broke down, so it is no result. In the supercell the potential has 0.23 eV for the saddle that limits its own easiest path, and on the same structures, with no atom moved, a second potential, MACE-MPA-0, has 0.28 eV."]}, "run_times": {"this_calculation": ["The learned potential PET-OMat, relaxations and nudged elastic bands for an interstitial's hops, then single points of the smaller cell in MACE-MPA-0 (57 atoms, at least 16 paths, minima and saddles relaxed again with 281 atoms): 22 min on 16 vCPUs (AMD EPYC).", "The learned potential PET-OMat, finite-difference Hessian to precondition DFT's steps, 9 runs (57 atoms): 33 to 45 s each on 4 vCPUs (AMD EPYC), summing to 5.9 min.", "r²SCAN single point, 62 runs (57 atoms, 75 k-points, spin-polarised): 2.7 to 21 min each on 16 vCPUs, summing to 7.5 h.", "Together these used 127 vCPU-hours."]}}